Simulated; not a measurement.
{"formula": "Ba3SbP", "space_group": "P2_1/c", "property": "band gap under pressure", "method": {"name": "r²SCAN+rVV10, from cells of slightly less and more volume with the shape and atoms relaxed, at 0 K", "program": "dft", "known_error": "In our tests of r²SCAN on nine mostly stiff crystals without moments, the gap's dE/d ln V was on average 1.0 eV from the measured one and its dE/dP 7 meV per GPa, though a soft crystal's error per GPa can be many times that."}, "notes": ["The slopes leave out spin–orbit coupling, which can change them.", "The remaining notes are on the crystal's structure and ground state.", "Without spin–orbit coupling, a narrow gap in r²SCAN+rVV10 of a compound of Sb, Te, Hg or Tl can be too wide as well as too narrow."], "structure": {"cell": {"a": 9.634, "b": 8.948, "c": 9.319, "beta": 100.26}, "sites": [["Ba", "4e", 0.0464, 0.0005, 0.2192], ["Ba", "4e", 0.2602, 0.6109, 0.0783], ["Ba", "4e", 0.3718, 0.2082, 0.9793], ["Sb", "4e", 0.4062, 0.5654, 0.7628], ["P", "4e", 0.0636, 0.216, 0.5159]], "relaxed_in": "r²SCAN+rVV10", "starting_structure": "a calculated one from the Alexandria database"}, "values": {"gap_slope_with_pressure_meV_per_GPa": -73.4, "gap_slope_with_log_volume_eV": 1.89, "least_direct_gap_slope_with_log_volume_eV": 1.89, "hydrostatic_bulk_modulus_GPa": 25.7}, "ground_state": {"method": "r²SCAN+rVV10", "program": "dft", "energy_above_hull_meV_per_atom": 29, "band_gap_eV": 0.93, "band_gap_with_spin_orbit_eV": 0.92, "magnetic_order": "none"}, "notes_on_the_results": {"notes": ["With 2% less and more volume (steps of 0.02 in ln V), and the shape and atoms relaxed, the pressure changes by +0.50 and −0.52 GPa, which is a bulk modulus of 25.7 GPa. Each 1% of volume changes a by 0.22%, b by 0.12% and c by 0.55%, and the angles too.", "The r²SCAN+rVV10 gap changes by −36 meV when squeezed and by +39 meV when stretched, so dE/d ln V is 1.89 eV and dE/dP is −73.4 meV per GPa.", "The least direct gap changes by −38 meV when squeezed and by +38 meV when stretched, so its dE/d ln V is 1.89 eV and its dE/dP is −73.7 meV per GPa."]}, "run_times": {"this_property": ["r²SCAN+rVV10 relaxation in a fixed cell, 9 runs (20 atoms, 54 k-points): from 24 s (1 step) to 46 s (5 steps) on 16 vCPUs (AMD EPYC), summing to 5.1 min.", "r²SCAN+rVV10 single point with band energies, 3 runs (20 atoms): from 17 s (36 k-points, bands at 26 k-points) to 19 s (18 k-points, bands at 38 k-points) on 16 vCPUs (AMD EPYC), summing to 54 s.", "Together these used 95 vCPU-minutes."]}}